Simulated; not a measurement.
{"formula": "ScZr4In5", "space_group": "P4/mmm", "property": "relaxed structure and formation energy", "method": {"name": "r²SCAN", "program": "dft", "known_error": "On alloys and other crystals with few anions or none in our tests, it missed measured formation enthalpies by 0.05 eV per atom and volumes by 1.5% on average. Its competing phases and elements may have used any of our builds. Put on one zero, their energies agreed within 0.13 meV per atom in nine of ten, but about one magnetic run in fifty ended in another state."}, "notes": ["A learned potential took the relaxation's first steps, and DFT finished it. No distortion of lower symmetry was looked for, except any that an order of spins or orbitals brings, so the crystal may be unstable against one.", "The hull is built from a list of measured and predicted phases of these elements, in the same method. Most of those were relaxed by a learned potential and then loosely by DFT, which in a few left the potential's cell as it was.", "In our tests the cohesive energies of 22 transition metals missed by 0.4 eV per atom on average, and a compound carries its elements' errors in proportion.", "The states at the Fermi level are averaged over about 0.1 eV.", "A label such as Zr1 counts that element's sites, in the structure's order.", "The formation energy is relative to hcp Sc (ferromagnetic in r²SCAN, unlike the real metal; the moments lower that metal by about 40 meV per Sc atom), ω-Zr (lower in r²SCAN than its usual form) and tetragonal In.", "Our list of phases has no other structure of this formula, so none was compared.", "r²SCAN can give a metal moments that are too large, or that the real one lacks, and can choose the wrong order."], "caution": "Some of these results are doubtful; see the notes after them.", "structure": {"cell": {"a": 3.151, "c": 22.172}, "sites": [["Sc", "1a", 0, 0, 0], ["Zr", "2g", 0, 0, 0.2009], ["Zr", "2g", 0, 0, 0.3997], ["In", "1d", 0.5, 0.5, 0.5], ["In", "2h", 0.5, 0.5, 0.1001], ["In", "2h", 0.5, 0.5, 0.3003]], "relaxed_in": "r²SCAN", "before_relaxation": {"source": "a calculated one from the Alexandria database", "space_group": "P4/mmm", "cell": {"a": 3.165, "c": 22.151}, "sites": [["Sc", "1a", 0, 0, 0], ["Zr", "2g", 0, 0, 0.2009], ["Zr", "2g", 0, 0, 0.4], ["In", "1d", 0.5, 0.5, 0.5], ["In", "2h", 0.5, 0.5, 0.0999], ["In", "2h", 0.5, 0.5, 0.3004]]}}, "values": {"formation_energy_eV_per_atom": -0.459, "energy_above_hull_meV_per_atom": 0, "cohesive_energy_eV_per_atom": 4.34, "band_gap_eV": 0.0, "states_at_fermi_level_per_eV_per_atom": 0.58, "unenhanced_sommerfeld_coefficient_mJ_per_K2_per_mol_of_atoms": 1.36, "density_g_per_cm3": 7.42, "volume_Å3_per_atom": 22.01, "magnetic_order": "ferromagnetic", "kind_of_order_is_decided_in_this_method": false, "net_moment_μB_per_formula_unit": 0.53, "dimensions_of_bonding": 3, "is_polar": false, "nearest_neighbours_Å": {"Zr–In": 3.13, "Sc–In": 3.14}, "neighbours": {"Sc": "8 In at 3.14 Å and 4 Sc at 3.15 Å [cuboctahedron]", "Zr1": "8 In (4 at 3.13 and 4 at 3.16 Å) and 4 Zr at 3.15 Å [cuboctahedron]", "Zr2": "8 In (4 at 3.13 and 4 at 3.15 Å) and 4 Zr at 3.15 Å [cuboctahedron]", "In1": "8 Zr at 3.15 Å and 4 In at 3.15 Å [cuboctahedron]", "In2": "4 Sc at 3.14 Å, 4 In at 3.15 Å and 4 Zr at 3.16 Å [cuboctahedron]", "In3": "8 Zr at 3.13 Å and 4 In at 3.15 Å [cuboctahedron]"}, "lowest_mixture_of_other_formulas": [{"formula": "ZrIn", "space_group": "P4/mmm", "share_of_atoms": 0.75, "formation_energy_eV_per_atom": -0.434, "structure_is_from": "the Materials Project"}, {"formula": "Sc4ZrIn5", "space_group": "P4/mmm", "share_of_atoms": 0.25, "formation_energy_eV_per_atom": -0.532, "structure_is_from": "Alexandria"}], "energy_above_that_mixture_meV_per_atom": 0}, "notes_on_the_results": {"notes": ["Another state ties with parallel spins, which are shown by convention.", "The relaxed crystal is itself among the listed phases, one from Alexandria.", "The magnetic order is undecided, since the lowest states are too close to rank with confidence."]}, "run_times": {"relaxation_and_ground_state": ["The learned potential PET-MAD, first guess at the structure, which DFT may not use (10 atoms): 11 s on 4 vCPUs (AMD EPYC).", "r²SCAN single point, 7 runs (10 atoms): from 11 s (196 k-points, light settings) to 26 s (242 k-points, spin-polarised, light settings) on 4 vCPUs (AMD EPYC), summing to 2.4 min.", "r²SCAN single point, 8 runs (spin-polarised): from 9 s (10 atoms, 648 k-points, light settings) to 79 s (40 atoms, 64 k-points, light settings) on 16 vCPUs (AMD EPYC), summing to 4.1 min.", "r²SCAN relaxation (10 atoms, 196 k-points, spin-polarised, 5 steps): 17 s on 16 vCPUs (AMD EPYC).", "r²SCAN single point, 3 runs (spin-polarised, light settings): from 29 s (20 atoms, 98 k-points) to 99 s (40 atoms, 64 k-points) on 16 vCPUs (AMD EPYC), summing to 2.6 min.", "r²SCAN single point with band energies (10 atoms, 484 k-points, bands at 120 k-points, spin-polarised): 20 s on 16 vCPUs (AMD EPYC).", "Together these used 2.1 vCPU-hours."]}}